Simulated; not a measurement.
{"formula": "NaCaAlF6·H2O", "space_group": "C2/c", "property": "spin–orbit splittings at the band edges", "method": {"name": "r²SCAN with spin–orbit coupling", "program": "dft", "known_error": "In our tests on 11 semiconductors with no atom heavier than tellurium, r²SCAN's split-off energies were typically 5% under the measured ones (in Carrier and Wei, arXiv:cond-mat/0403409), while its gaps are usually too narrow, and its spin splittings have had only one test against measurement (Sakano et al., arXiv:1205.3005)."}, "notes": ["The bands, and so the gap, were made self-consistent with spin–orbit coupling, with no atom moved.", "The crystal has an inversion, which with time reversal keeps every level twofold, so no band's spins are split.", "The remaining notes are on the crystal's structure and ground state.", "The gap of a halide in r²SCAN is typically 25 to 35% too narrow, by our tests."], "values": {"r²SCAN_gap_without_the_coupling_eV": 7.76, "r²SCAN_gap_with_the_coupling_eV": 7.76, "valence_top_at": "Γ", "conduction_bottom_at": "Γ", "valence_spin_splitting_meV": 0, "valence_spin_splitting_coefficient_α_eV_Å": 0, "conduction_spin_splitting_meV": 0, "conduction_spin_splitting_coefficient_α_eV_Å": 0}, "structure": {"cell": {"a": 12.086, "b": 10.375, "c": 9.834, "beta": 127.49}, "sites": [["Na", "8f", 0.1151, 0.1205, 0.4932], ["Ca", "4e", 0, 0.4232, 0.25], ["Ca", "4e", 0, 0.8168, 0.25], ["Al", "8f", 0.2225, 0.1238, 0.2555], ["O", "8f", 0.1098, 0.3766, 0.9296], ["H", "8f", 0.1231, 0.3913, 0.0365], ["H", "8f", 0.2028, 0.3836, 0.9597], ["F", "8f", 0.0879, 0.2403, 0.1978], ["F", "8f", 0.1023, 0.0013, 0.2235], ["F", "8f", 0.149, 0.1074, 0.0291], ["F", "8f", 0.1547, 0.499, 0.203], ["F", "8f", 0.1628, 0.2508, 0.7157], ["F", "8f", 0.2002, 0.3651, 0.5197]], "relaxed_in": "r²SCAN", "starting_structure": "a calculated one from the Materials Project"}, "ground_state": {"method": "r²SCAN", "program": "dft", "energy_above_hull_meV_per_atom": 0, "magnetic_order": "none"}, "notes_on_the_results": {"notes": ["Without the coupling, neither edge is a threefold level that lies clear of the other bands, so no split-off energy is given."]}, "run_times": {"this_property": ["r²SCAN+SOC single point with band energies (48 atoms, 24 k-points, with a search for the band edges over many further k-points): 84 s on 16 vCPUs (Intel Xeon)."]}}